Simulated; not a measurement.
{"formula": "HgInAsSe", "space_group": "R3m", "property": "dielectric response", "method": {"name": "r²SCAN perturbation theory for the field, and r²SCAN+rVV10 finite displacements for the vibrations, at 0 K", "program": "dft", "known_error": "In our tests against measurements, in r²SCAN, electronic permittivities were typically 5% off (81 crystals)."}, "notes": ["HSE06, or a U, can also open a gap in a crystal that is really a metal, and an insulator's response then doesn't apply to it.", "The remaining notes are on the crystal's structure and ground state.", "The ground state's two gaps alone don't show whether spin–orbit coupling has inverted the bands."], "caution": "The crystal's structure or ground state is in some doubt; see the notes after the results.", "values": {"static_permittivity": null, "electronic_permittivity": null, "ionic_permittivity": null, "refractive_index": null, "principal_refractive_indices": null, "birefringence": null, "reflectance_below_the_gap": null, "electronic_polarisability_Å3_per_formula_unit": null, "static_permittivity_tensor": null, "electronic_permittivity_tensor": null, "born_charges_e": null, "infrared_active_frequencies_cm-1": null, "permittivity_that_each_adds": null, "other_optical_frequencies_cm-1": null, "highest_polar_longitudinal_frequency_cm-1": null}, "structure": {"cell": {"a": 4.311, "c": 21.274}, "sites": [["Hg", "3a", 0, 0, 0], ["In", "3a", 0, 0, 0.4926], ["As", "3a", 0, 0, 0.1207], ["Se", "3a", 0, 0, 0.6159]], "relaxed_in": "r²SCAN+rVV10", "starting_structure": "a calculated one, made by putting other elements into a structure from the Materials Project or the Crystallography Open Database and relaxing it with the learned potential PET-OMat"}, "ground_state": {"method": "r²SCAN+rVV10", "program": "dft", "energy_above_hull_meV_per_atom": 24, "magnetic_order": "none"}, "notes_on_the_results": {"notes": ["No permittivity is given. In r²SCAN+rVV10 the crystal has no gap, so it screens a steady field completely.", "The crystal has no gap in r²SCAN+rVV10, and a separate run found one of 0.20 eV in HSE06. Band gap in HSE06, with spin–orbit coupling: 0.08 eV, against 0.20 eV without it.", "The remaining notes are on the crystal's structure and ground state.", "The ground state's bands, in r²SCAN+rVV10, touch or overlap only slightly, and that functional can close a real gap."]}}